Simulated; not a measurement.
{"formula": "Si", "space_group": "Fd-3m", "property": "point defect", "of": {"defect": "Mo on Si's site"}, "method": {"name": "HSE06 supercell at one k-point, with the atoms relaxed from where r²SCAN left them after a search in PBEsol, and corrected for its size, with r²SCAN's changes of energy in a larger supercell of 128 atoms", "program": "VASP 6.6.1, with our DFT code for the band gap and the permittivities, and pydefect 0.10.1 for the correction", "known_error": "Twelve levels of V to Ni in five semiconductors, none an oxide or halide, lay 0.2 eV too near the valence band on average and up to 0.75; those tests had no larger supercell, no relaxation in the hybrid and no 4d or 5d guest. This method failed a later check on impurities of many sorts, though it would have passed without the cases in Ge. It missed 11 of 52 measured levels, and we allowed at most a fifth. With each missed one put at a band edge, it was off by 17% of the gap on average, and a guess of mid-gap by 24%. That leaves out 54 more, which it hadn't settled or hadn't been run for. Of the 33 in hosts other than Ge it missed 2, and was off by 9%, against that guess's 24%."}, "notes": ["Where Mo has a partly filled d or f shell, its levels are less sure, since its starting structures and spins come from semilocal functionals, and a hybrid too can misplace such a shell.", "Each charge's spin was chosen at a k-point that splits degenerate levels, and in PBEsol unless another came close there, so a higher one may be the true one. Only the nearest neighbours are listed, so longer bonds may be left out."], "values": {"host_band_gap_eV": 1.15, "stable_charges": [0], "transition_levels": []}, "structure": {"origin_choice": 2, "cell": {"a": 5.444}, "sites": [["Si", "8a", 0.125, 0.125, 0.125]], "relaxed_in": "r²SCAN", "starting_structure": "a measured one from the Crystallography Open Database"}, "ground_state": {"method": "r²SCAN", "program": "our DFT code", "energy_above_hull_meV_per_atom": 0, "magnetic_order": "none"}, "notes_on_the_results": {"notes": ["Charges from +2 to −2 were calculated, in a supercell of 54 atoms whose images lie 11.5 Å apart. There, at one mean-value k-point, away from Γ, VASP relaxed 21 defect structures with PBEsol, and then, with r²SCAN, the best at each charge that the defect held. A relaxation stops, often at its first step in the second functional, once it is predicted to gain under 4 meV more in the first or 8 meV in the second, and that gain is counted. One that runs out of steps may have up to 50 meV left. The size correction (after Kumagai and Oba) uses a static permittivity of 11.7.", "VASP then relaxed the perfect cell and six of the defect's structures in HSE06, on the same lattice. The perfect cell's atoms hardly moved. The valence-band top is the perfect cell's highest level, moved by r²SCAN's step from its k-point to the true top, and the gap of 1.1 eV is HSE06's by our DFT code.", "With r²SCAN, VASP also relaxed the states that are stable or nearly so in a larger supercell, of 128 atoms whose images lie 15.4 Å apart, and corrected them likewise. That changed their energies by +0.05 eV at 0 and −0.02 eV at −1. HSE06 wasn't run in that cell, and its energies at those charges are given the same changes.", "The defect is neutral at every Fermi level, with no level found in the gap. No positive state was found to be stable in the gap (though the crossing (+1/0) lies only 0.34 eV inside the valence band). No negative state was found to be stable in the gap (though the crossing (0/−1) lies only 0.03 eV inside the conduction band).", "Counting from the valence-band top, the study from r²SCAN's energies, in the same gap, has (0/−1) at 1.12 eV.", "At a charge of 0, with two unpaired electrons and 87% of the atoms' spin on one Mo, it has 4 Si at 2.42 to 2.46 Å, where Si had 4 Si at 2.36 Å.", "The defect's own relaxation in HSE06 gained 0.02 eV at +2, 0.01 eV at +1, 0.00 eV at 0, 0.00 eV at −1 and 0.01 eV at −2.", "The functionals r²SCAN, HSE06 and DD-RSH-CAM disagree on whether this defect can turn negative (an acceptor level): in r²SCAN it is stable at a charge of 0 and −1; in HSE06 and DD-RSH-CAM at 0. A level counts here however deep it is, and needn't dope the crystal. Further charges may be stable in r²SCAN. No level has a value in two of them. These results aren't independent: each hybrid starts from r²SCAN's structures and spins and tries no other charge, and r²SCAN takes HSE06's band edges.", "Across a series of dopants on Si's site in this crystal, r²SCAN, HSE06 and DD-RSH-CAM agree on the trend of the levels that all three give as values. Among 11 dopants, 61 pairs of those levels have the same charges and lie at least 5% of the gap apart in some functional, and all three put 61 of these pairs in the same order. That leaves out any level that one of them doesn't settle, on which they may agree less. On whether a dopant can turn positive, negative, both or neither anywhere in the gap, they agree for 14 of the 19 whose stable charges all three give.", "The remaining notes are on the crystal's structure and ground state.", "At its size, the gap in r²SCAN is typically 20 to 40% too narrow, by our tests, and can be under half the real one."]}, "run_times": {"this_property": ["Our DFT code, r²SCAN single point (2 atoms, 6×6×6 k-mesh): 5 s on 4 vCPUs (Intel Xeon).", "Our DFT code, HSE06 single point with band energies (2 atoms, 7×7×7 k-mesh, bands at 3 k-points): 4 s on 16 vCPUs (Intel Xeon).", "Our DFT code, r²SCAN single point with band energies (2 atoms, 432 k-points, bands at 4 k-points): 5 s on 4 vCPUs (Intel Xeon).", "Our DFT code, r²SCAN DFPT Γ-point phonons, permittivity and Born charges with their ground state (2 atoms, 7×7×7 k-mesh, 12×12×12 k-mesh for the density and further k-points of its own for the field's response): 14 s on 4 vCPUs (Intel Xeon).", "pydefect, finite-size charge corrections, 26 runs: 1 to 4 s each on 4 vCPUs, summing to 58 s.", "Its runs, timed or not, include those on the perfect crystal, and the semilocal search for the defect's structures."]}}